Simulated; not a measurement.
{"formula": "Zr2Co", "space_group": "I4/mcm", "property": "relaxed structure and ground state", "method": {"name": "optB88-vdW", "program": "VASP 6.6.1", "in_general": "The crystal is relaxed with density functional theory in VASP, a plane-wave PAW code, using optB88-vdW, a nonlocal van der Waals functional, with spin. DFT starts from a learned potential's guess (PET-MAD or PET-OMat) where that lies near the starting structure, and from the starting structure too where the guess goes far. A few collinear magnetic orders are tried wherever a moment survives, and the relaxation keeps the starting symmetry unless such an order lowers it. All this is at 0 K, for perfectly ordered crystals, without zero-point energy, spin–orbit coupling or a Hubbard U. VASP gives the energies, forces and stresses, and our own optimiser moves the atoms and the cell, with the stress corrected for the finite cutoff."}, "structure": {"cell": {"a": 6.297, "c": 5.51}, "sites": [["Zr", "8h", 0.1713, 0.6713, 0], ["Co", "4a", 0, 0, 0.25]], "relaxed_in": "optB88-vdW", "starting_structure": "a measured one from the Crystallography Open Database", "before_relaxation": {"space_group": "I4/mcm", "cell": {"a": 6.364, "c": 5.518}, "sites": [["Zr", "8h", 0.1704, 0.6704, 0], ["Co", "4a", 0, 0, 0.25]]}}, "values": {"volume_Å3_per_atom": 18.21, "density_g_per_cm3": 7.34, "formation_energy_eV_per_atom": -0.302, "band_gap_eV": 0.0, "magnetic_order": "none"}, "measured": ["Measured at an unlisted temperature: a = 6.364 Å and c = 5.518 Å (Havinga et al., Journal of the Less-Common Metals 27, 169, 1972; COD 1524514). The relaxed volume is 2.2% smaller. In the measured cell, the relaxed fractional coordinates put every atom within 0.01 Å of its measured place."], "notes_on_the_results": {"notes": ["Relaxed Zr₂Co: space group I4/mcm, 6 atoms in the primitive cell, 18.21 Å³ per atom, 7.34 g/cm³", "Neighbours: Zr has 4 Co at 2.71 Å and 11 Zr at 3.05 to 3.50 Å. Co has 8 Zr at 2.71 Å and 2 Co at 2.75 Å.", "Formation energy: −0.302 eV per atom, from hcp Zr (space group P6_3/mmc) and ferromagnetic hcp Co (space group P6_3/mmc).", "Magnetism: no moments. No lower state came from starting with parallel or opposed spins.", "Band gap (optB88-vdW): none, so it is a metal. The density of states at the Fermi level, averaged over about 0.1 eV, is 1.33 per eV per atom."]}, "run_times": {"this_calculation": ["VASP, optB88-vdW single point, 11 runs: from 41 s (6 atoms, 6×6×6 k-mesh, light settings) to 5.9 min (12 atoms, 108 k-points, spin-polarised, light settings) on 16 vCPUs, summing to 26 min.", "The learned potential PET-OMat, finite-difference Hessian to precondition DFT's relaxation, 2 runs (6 atoms): 8 to 9 s each on 4 vCPUs (AMD EPYC).", "VASP, optB88-vdW relaxation, 2 runs (6 atoms, 4 steps): 3.8 min (192 k-points) and 4.9 min (8×8×8 k-mesh) on 16 vCPUs (Intel Xeon).", "VASP, optB88-vdW single point with band energies (6 atoms, 8×8×8 k-mesh, bands at 106 k-points): 2.6 min on 16 vCPUs (Intel Xeon).", "Together these used 9.9 vCPU-hours."]}}